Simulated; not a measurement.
{"reaction": "AlMe2(OEt) → AlMe2(OH) + C2H4", "what": "Loss of an alkene from OEt in ethoxodimethylaluminium, in the gas", "ligands": {"Me": "methyl", "OEt": "ethoxo", "OH": "hydroxo"}, "about": "Each species is calculated as one uncharged molecule in vacuum, in its lowest form found, whatever its form in a real solid, liquid or vapour. Molecules are chosen to fill series, and some have never been made.", "series": ["Loss of an alkene from OEt in MMe2(OEt), in the gas", "Loss of an alkene from X in AlMe2X, in the gas", "Loss of an alkene from OEt in Al(OEt)Z2, in the gas"], "method": {"program": "The DFT code, in Gaussian basis sets, with all electrons and scalar relativity (X2C).", "structures": "Shapes, conformers and spins were searched with the learned potential OrbMol-v2. The lowest few of each spin were then relaxed in PBE0-D3(BJ), which also gave the harmonic vibrations. That used x2c-TZVPPall on C and H, and the energies' basis on other atoms.", "energies": "Single points on those structures, each with a search for lower electronic states, in x2c-TZVPPall (quadruple zeta from K on) with added diffuse functions, and with no counterpoise correction. Open shells are unrestricted, and so is a singlet where that lowers it. Each species has the spin that is lowest in ωB97M-V, which is the main method. ωB97M(2) is a double hybrid.", "CCSD(T)": "On restricted Hartree–Fock orbitals, in x2c-TZVPPall, plus MP2's change on going to x2c-QZVPPall with added diffuse functions. Hf to Hg instead have cc-pwCVTZ-PP and cc-pwCVQZ-PP, with core potentials. The valence is correlated, with any shells just under it, and the rest is frozen. It isn't extrapolated to a complete basis.", "thermal_terms": "An ideal gas at 1 bar, of rigid rotors with PBE0-D3(BJ)'s unscaled harmonic vibrations. The entropy of modes under about 100 cm⁻¹ is damped by Grimme's formula. Only one conformer counts, so entropies and free energies of floppy molecules are rough. All the methods share these terms, and the spin–orbit shift.", "charges_and_bond_orders": "Intrinsic charges and spin populations come from the DFT code's own form of intrinsic atomic orbitals, and bond orders are Wiberg–Mayer indices in similar orbitals.", "spin_orbit_coupling": "Only degenerate radicals' first-order lowering is counted, from their PBE0 orbitals, or for a free atom from the DFT code's built-in PBE atom."}, "check_against_measurements": "This kind of step is unchecked, as the check had no such case. On 16 measured enthalpies of reductive elimination (of H2, CH4, SiH4 or a halogen, mostly from groups 13 and 14), ωB97M-V is off by a mean of 11 kJ/mol (3.7%), and passes the marks that were set beforehand.", "check_of_the_search": "Of 139 random reactions that were searched again, with 2.5 times the effort and other random starts, 0 of 263 species and 2 of 32 saddles came out over 4 kJ/mol lower. The largest fall in a barrier was 41 kJ/mol (13%). The reaction enthalpies moved by a mean of 0.1 kJ/mol (0.04%). That leaves out 1 whose repeat hadn't ended.", "products_less_reactants": {"enthalpy_at_298_K_kJ_per_mol": {"ωB97M-V": 51.9, "PBE0-D3(BJ)": 65.0, "r²SCAN-D4": 58.2, "ωB97M(2)": 52.5, "CCSD(T)": 46.3}, "agreement": "The 5 values agree on its sign. They span 19 kJ/mol, or 36% of ωB97M-V's.", "its_parts_kJ_per_mol": {"ωB97M-V electronic energy": 64.1, "spin–orbit shift": 0.0, "PBE0-D3(BJ) zero-point energy": -15.0, "heating to 298 K": 2.9}, "PBE0-D3(BJ)_entropy_at_298_K_J_per_mol_K": 149, "ωB97M-V_Gibbs_energy_at_1_bar_kJ_per_mol": {"298 K": 7, "500 K": -25, "700 K": -58}, "D3(BJ)_dispersion's_part_of_PBE0's_value_kJ_per_mol": 7.7}, "barrier": {"path": "One step, in the reactant's spin, in which a hydrogen moves from the alkyl group's second carbon to the ligand's donor atom, whose bond to that group breaks. No other mechanism was searched, and one may be faster.", "search": "It's the lowest found in 24 tries with the learned potential OrbMol-v2, refined in PBE0-D3(BJ). It was followed downhill to both sides in PBE0-D3(BJ) too.", "check_against_measurements": "This kind of step is unchecked, as the check had no such case. A check on 9 measured activation energies (of β-hydride elimination from alkyls of B, Al and Ga, and of the decay of SiH4, Si2H6 and GeH4) missed its marks, as only 5 gave a saddle in PBE0. With ωB97M-V added for such saddles, 9 of the same cases give one, and ωB97M-V is off by a mean of 10 kJ/mol (6.3%), and most on Si2H6, whose saddle lies under its products. Its changes between like molecules are 83% off, and too few are clear for a verdict.", "from_the_separate_reactants_to_the_saddle_without_tunnelling": {"enthalpy_at_298_K_kJ_per_mol": {"ωB97M-V": 267.2, "PBE0-D3(BJ)": 264.3, "r²SCAN-D4": 251.4, "ωB97M(2)": 268.8, "CCSD(T)": 271.4}, "agreement": "The 5 values agree on its sign. They span 20 kJ/mol, or 7% of ωB97M-V's.", "its_parts_kJ_per_mol": {"ωB97M-V electronic energy": 288.6, "spin–orbit shift": 0.0, "PBE0-D3(BJ) zero-point energy": -22.0, "heating to 298 K": 0.6}, "PBE0-D3(BJ)_entropy_at_298_K_J_per_mol_K": 3, "ωB97M-V_Gibbs_energy_at_1_bar_kJ_per_mol": {"298 K": 266, "500 K": 266, "700 K": 265}, "D3(BJ)_dispersion's_part_of_PBE0's_value_kJ_per_mol": 0.8}, "saddle_in_PBE0-D3(BJ)": {"imaginary_wavenumber_cm⁻¹": 1909, "breaking": [{"bond": "C–H", "length_Å": 1.439, "order": 0.38}, {"bond": "O–C", "length_Å": 1.82, "order": 0.51}], "forming": [{"bond": "O–H", "length_Å": 1.22, "order": 0.4}], "moving_hydrogen's_intrinsic_charge_e": 0.35, "centre's_intrinsic_charge_e": 1.25, "atoms_Å": "Al 0.000 0.000 0.000; C -1.749 0.277 -0.813; H -2.483 0.589 -0.064; H -2.129 -0.621 -1.303; H -1.711 1.076 -1.560; C 0.976 1.371 0.986; H 2.041 1.368 0.737; H 0.907 1.191 2.064; H 0.590 2.377 0.803; C 1.524 -3.788 0.162; C 2.088 -2.556 0.565; O 0.734 -1.552 -0.119; H 0.618 -2.757 -0.269; H 1.962 -4.298 -0.686; H 1.076 -4.418 0.920; H 2.902 -2.113 0.003; H 2.029 -2.234 1.598"}}, "rates": {"method": "Transition-state theory for this one path, with no tunnelling or recrossing. It's capped where the step or its reverse would outrun the collisions of hard spheres 5 Å across. It's the forward rate alone, in the high-pressure limit, so a small molecule at a reactor's pressure can be far slower, and a surface far faster. The rates aren't checked against measurements, and an error of 10 kJ/mol changes one 8-fold at 300 °C. The methods share their entropies, whose error can be tenfold too, and isn't in the spread.", "200 °C": {"log10_of_the_rate_per_s": {"ωB97M-V": -16.4, "PBE0-D3(BJ)": -16.1, "r²SCAN-D4": -14.6, "ωB97M(2)": -16.6, "CCSD(T)": -16.8}, "spread_across_methods_in_powers_of_ten": 2.2, "in_ωB97M-V": {"set_by": "the saddle", "ΔH_kJ_per_mol": 268, "log10_of_the_prefactor_of_exp(−ΔH/RT)_per_s": 13.2}}, "300 °C": {"log10_of_the_rate_per_s": {"ωB97M-V": -11.1, "PBE0-D3(BJ)": -10.9, "r²SCAN-D4": -9.7, "ωB97M(2)": -11.3, "CCSD(T)": -11.5}, "spread_across_methods_in_powers_of_ten": 1.8, "in_ωB97M-V": {"set_by": "the saddle", "ΔH_kJ_per_mol": 269, "log10_of_the_prefactor_of_exp(−ΔH/RT)_per_s": 13.4}}, "400 °C": {"log10_of_the_rate_per_s": {"ωB97M-V": -7.4, "PBE0-D3(BJ)": -7.2, "r²SCAN-D4": -6.2, "ωB97M(2)": -7.6, "CCSD(T)": -7.8}, "spread_across_methods_in_powers_of_ten": 1.6, "in_ωB97M-V": {"set_by": "the saddle", "ΔH_kJ_per_mol": 269, "log10_of_the_prefactor_of_exp(−ΔH/RT)_per_s": 13.4}}}, "species": [{"species": "AlMe2(OEt)", "name": "ethoxodimethylaluminium", "formula": "C4H11AlO", "spin": "singlet", "starts_relaxed": {"by the learned potential": 32, "by DFT, until clearly higher": 3}, "in_PBE0-D3(BJ)": {"bonds_to_the_centre": [{"ligand": "Me", "count": 2, "distances_Å": {"Al–C": 1.944}, "bond_order": 0.83, "relaxed_force_constant_N_per_m": 237, "ligand's_intrinsic_charge_e": -0.38}, {"ligand": "OEt", "count": 1, "distances_Å": {"Al–O": 1.698}, "bond_order": 0.81, "relaxed_force_constant_N_per_m": 384, "ligand's_intrinsic_charge_e": -0.48}], "angles_degrees": {"C–Al–C": [125], "C–Al–O": [116, 119]}, "centre's_charge_e": {"intrinsic": 1.26, "Bader": 2.36}, "dipole_moment_D": 0.89, "highest_filled_level_eV": -7.48, "orbital_gap_eV": 7.05, "zero_point_energy_kJ_per_mol": 371.1, "entropy_at_298_K_J_per_mol_K": 421, "strongest_harmonic_infrared_bands_[cm⁻¹,km/mol]": [[722, 126], [775, 149], [1172, 72], [1203, 186], [1220, 109]], "atoms_Å": "Al 0.000 0.000 0.000; C -1.718 0.648 -0.639; H -2.530 -0.038 -0.391; H -1.709 0.762 -1.728; H -1.959 1.631 -0.226; C 1.596 1.105 0.202; H 2.518 0.519 0.186; H 1.574 1.639 1.158; H 1.667 1.868 -0.579; C 1.180 -2.446 2.394; C 1.116 -2.455 0.882; O 0.078 -1.648 0.402; H 0.225 -2.762 2.817; H 1.959 -3.121 2.754; H 1.403 -1.442 2.765; H 0.947 -3.478 0.526; H 2.085 -2.136 0.473"}}, {"species": "AlMe2(OH)", "name": "hydroxodimethylaluminium", "formula": "C2H7AlO", "spin": "singlet", "starts_relaxed": {"by the learned potential": 24, "by DFT, until clearly higher": 1}, "in_PBE0-D3(BJ)": {"bonds_to_the_centre": [{"ligand": "Me", "count": 2, "distances_Å": {"Al–C": 1.945}, "bond_order": 0.82, "relaxed_force_constant_N_per_m": 237, "ligand's_intrinsic_charge_e": -0.39}, {"ligand": "OH", "count": 1, "distances_Å": {"Al–O": 1.705}, "bond_order": 0.83, "relaxed_force_constant_N_per_m": 384, "ligand's_intrinsic_charge_e": -0.51}], "angles_degrees": {"C–Al–C": [125], "C–Al–O": [115, 120]}, "centre's_charge_e": {"intrinsic": 1.29, "Bader": 2.36}, "dipole_moment_D": 1.3, "highest_filled_level_eV": -7.65, "orbital_gap_eV": 7.13, "zero_point_energy_kJ_per_mol": 221.9, "entropy_at_298_K_J_per_mol_K": 351, "strongest_harmonic_infrared_bands_[cm⁻¹,km/mol]": [[384, 100], [595, 86], [690, 71], [736, 205], [862, 154]], "atoms_Å": "Al 0.000 0.000 0.000; C 0.420 -0.835 -1.705; H -0.426 -1.391 -2.116; H 1.241 -1.550 -1.586; H 0.743 -0.100 -2.446; C -1.256 -0.716 1.313; H -1.785 0.070 1.856; H -2.001 -1.369 0.853; H -0.727 -1.316 2.061; O 0.852 1.438 0.336; H 0.747 1.933 1.144"}}, {"species": "C2H4", "name": "ethylene", "formula": "C2H4", "smiles": "C=C", "spin": "singlet"}], "run_times": ["search over shapes, conformers and spins, with the learned potential OrbMol-v2, 3 runs (6 to 17 atoms): 14 to 94 s each on 4 vCPUs (AMD EPYC).", "PBE0-D3(BJ) relaxations and vibrations, in the DFT code (17 atoms): 132 s on 8 vCPUs (AMD EPYC).", "single points in four functionals, with PBE0's charges and bond orders, in the DFT code, 2 runs (17 atoms): 66 to 68 s each on 8 vCPUs (AMD EPYC).", "PBE0-D3(BJ) relaxations and vibrations, in the DFT code, 2 runs (6 to 11 atoms): 10 to 28 s each on 4 vCPUs (AMD EPYC).", "single points in four functionals, with PBE0's charges and bond orders, in the DFT code, 2 runs (6 to 11 atoms): 17 to 46 s each on 4 vCPUs (AMD EPYC).", "CCSD(T) in a triple-zeta basis, and MP2 in a quadruple-zeta one, in the DFT code, 2 runs (17 atoms): 88 to 96 s each on 16 vCPUs (AMD EPYC).", "CCSD(T) in a triple-zeta basis, and MP2 in a quadruple-zeta one, in the DFT code (11 atoms): 14 s on 8 vCPUs (AMD EPYC).", "CCSD(T) in a triple-zeta basis, and MP2 in a quadruple-zeta one, in the DFT code (6 atoms): 5 s on 4 vCPUs (AMD EPYC).", "search for the saddle point, with the learned potential OrbMol-v2 (17 atoms): 296 s on 4 vCPUs (AMD EPYC).", "PBE0-D3(BJ) saddle search and vibrations, in the DFT code (17 atoms): 224 s on 8 vCPUs (AMD EPYC)."]}